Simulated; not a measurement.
{"formula": "VTe2", "space_group": "C2/m", "property": "thermal expansion", "method": {"name": "the quasi-harmonic approximation to first order (Grüneisen's relation), by finite displacements in r²SCAN+rVV10", "program": "The DFT code for the forces and stresses, with our own scripts for the phonons and their sums", "known_error": "In our test of r²SCAN+rVV10 on four simple layered crystals, none of them a halide, a metal or a magnet, the mean coefficient was up to 15% from the measured one, and an axis's up to a third."}, "notes": ["The phonons are frozen waves at the 14 distinct wavevectors of a superlattice 14.7 Å across, in supercells of up to 12 atoms, with the crystal pulled and pushed by up to 0.8%. The modes that bend and part the layers lie in a small part of the zone, so our own scripts interpolate the force constants to a dense mesh, leaving out the long-range field of any polar mode.", "The modes and the stiffness are kept as at 0 K, so above 300 K a real crystal's coefficient usually rises further than these do.", "The listed modes are at the volume of 0 K, and their Grüneisen parameters are for pressure from all sides. A single mode's is less sure than a group's, above all at a low frequency.", "In a metal the axes are much less sure than their mean.", "Left out are defects, melting and other changes of phase, and any anharmonicity beyond the modes' shift with strain.", "The spins are held in their order of 0 K at every temperature, so the change of volume as that order is lost, as in Invar, is left out too, as is their heat capacity.", "Heat's excitation of an ion's low-lying d or f levels isn't calculated, so where such levels are unequally filled the axes can be far off.", "In our test of r²SCAN on magnetic metals, the mean coefficient was 1% too high for Fe, 18% too high for Co, 19% too low for Ni (against values from memory), and 2.4 times the measured one for Cr, which is near its Néel point.", "A mean coefficient is over the directions, and at one temperature unless a range is named. The bulk moduli are Reuss's bound. Those at 0 and 300 K are the static lattice's at those temperatures' volumes, so they have only the softening that comes from swelling. The modes are grouped by frequency, and their Grüneisen parameters are weighted by heat capacity. Those, the thermal pressures and any compliances are at the volume of 0 K with zero-point motion, and the mean coefficient is the thermal pressure over three times the modulus there.", "Wavevectors q are in the reciprocal axes of the conventional cell.", "The values leave out spin–orbit coupling.", "The remaining notes are on the crystal's structure and ground state.", "r²SCAN+rVV10 can give a metal moments that are too large, or that the real one lacks, and can choose the wrong order.", "r²SCAN's large moments on V made several metals' volumes over 5% too large in our tests."], "caution": "The crystal's structure or ground state is in some doubt; see the notes after the results.", "values": {"mean_linear_expansion_at_300_K_1e-6_per_K": 15.5, "expansion_by_axis_at_300_K_1e-6_per_K": {"a": 59, "b": -11.4, "c": -0.5}, "principal_expansions_at_300_K_1e-6_per_K": [-11.4, -0.6, 59], "mean_linear_expansion_by_temperature_1e-6_per_K": {"100 K": 12.0, "200 K": 14.8, "300 K": 15.5, "400 K": null, "500 K": null, "700 K": null, "1000 K": null, "1300 K": null}, "mean_linear_expansion_from_300_to_1000_K_1e-6_per_K": null, "fully_quasi_harmonic_expansion_at_300_K_1e-6_per_K": null, "electrons_part_of_expansion_1e-6_per_K": 0.1, "mean_gruneisen_parameter_at_300_K": 0.94, "mean_frequency_by_third_of_the_modes_cm-1": {"lowest": 58, "middle": 119, "highest": 205}, "gruneisen_parameter_by_third_of_the_modes": {"lowest": 1.0, "middle": 0.9, "highest": 1.0}, "part_of_mean_expansion_by_third_of_the_modes_1e-6_per_K": {"lowest": 5.6, "middle": 4.8, "highest": 5.0}, "thermal_pressure_at_300_K_MPa_per_K": 1.5, "zero_point_swelling_percent_of_volume": 0.43, "volume_at_300_K_Å3_per_atom": 26.27, "density_at_300_K_g_per_cm3": 6.45, "static_bulk_modulus_GPa": 32, "bulk_modulus_at_0_K_GPa": 31, "bulk_modulus_at_300_K_GPa": 30, "heat_capacity_at_constant_pressure_at_300_K_J_per_K_mol_atoms": 24.7, "specific_heat_at_300_K_J_per_g_K": 0.242, "electrons_part_of_heat_capacity_J_per_K_mol_atoms": 0.3, "calculated_wavevectors": [{"at": "Γ", "modes_as_cm-1_and_gruneisen_parameter": [[101, 0.8], [102, 0.9], [144, 1.0], [175, 1.03], [187, 1.06], [261, 0.77]]}, {"at": "q = (0, 0, 1/2)", "modes_as_cm-1_and_gruneisen_parameter": [[27, 5.0], [28, 5.3], [42, 6.7], [98, 0.6], [99, 0.7], [132, 0.4], [175, 1.02], [186, 1.01], [264, 0.79]]}, {"at": "q = (1/4, 1/4, 1/4)", "modes_as_cm-1_and_gruneisen_parameter": [[40, 1.1], [43, 1.1], [56, 1.1], [104, 0.9], [114, 0.9], [131, 1.1], [174, 1.2], [199, 0.95], [249, 0.77]]}, {"at": "q = (1/4, 1/4, −1/4)", "modes_as_cm-1_and_gruneisen_parameter": [[50, 2.3], [53, 2.5], [65, 1.5], [102, 0.6], [117, 1.0], [123, 0.6], [171, 1.09], [197, 0.97], [249, 0.7]]}, {"at": "q = (1/2, 1/2, 0)", "modes_as_cm-1_and_gruneisen_parameter": [[20, -6.4], [76, 1.2], [94, 1.7], [102, 0.7], [123, 0.8], [136, 0.7], [166, 1.3], [194, 1.24], [241, 0.6]]}, {"at": "q = (1/2, 1/2, 1/2)", "modes_as_cm-1_and_gruneisen_parameter": [[25, -7.1], [67, 0.3], [95, 1.6], [105, 0.9], [121, 0.8], [141, 0.9], [169, 1.3], [191, 1.17], [243, 0.75]]}, {"at": "q = (1/2, 0, 0)", "modes_as_cm-1_and_gruneisen_parameter": [[52, 1.1], [53, 2.0], [59, 3.2], [109, 0.8], [112, 1.2], [122, 0.7], [184, 1.17], [188, 0.93], [240, 0.85]]}, {"at": "q = (1/2, 0, −1/2)", "modes_as_cm-1_and_gruneisen_parameter": [[43, 1.4], [52, 2.8], [53, 1.4], [107, 0.7], [115, 1.2], [127, 1.0], [185, 1.16], [187, 0.99], [242, 0.79]]}, {"at": "q = (3/4, 1/4, 1/4)", "modes_as_cm-1_and_gruneisen_parameter": [[47, -0.9], [67, 0.6], [91, 1.7], [114, 0.9], [120, 0.9], [132, 0.8], [190, 1.16], [199, 0.81], [222, 0.87]]}, {"at": "q = (3/4, 1/4, −1/4)", "modes_as_cm-1_and_gruneisen_parameter": [[47, -0.9], [69, 0.7], [90, 1.6], [114, 0.9], [119, 0.8], [134, 0.9], [190, 1.22], [198, 0.79], [224, 0.84]]}, {"at": "q = (0, 1/2, 0)", "modes_as_cm-1_and_gruneisen_parameter": [[54, -0.1], [57, -0.3], [79, 1.8], [115, 0.8], [120, 1.0], [127, 0.9], [179, 1.25], [216, 0.73], [223, 0.84]]}, {"at": "q = (0, 1/2, 1/2)", "modes_as_cm-1_and_gruneisen_parameter": [[60, 0.1], [64, 1.2], [79, 1.6], [117, 0.8], [118, 1.0], [126, 0.8], [179, 1.22], [215, 0.79], [225, 0.87]]}, {"at": "q = (1, 0, 0)", "modes_as_cm-1_and_gruneisen_parameter": [[47, -1.7], [87, 0.9], [104, 1.5], [110, 0.7], [122, 0.6], [141, 0.8], [191, 0.96], [205, 0.97], [212, 0.75]]}, {"at": "q = (1, 0, 1/2)", "modes_as_cm-1_and_gruneisen_parameter": [[39, -4.1], [80, 0.3], [100, 1.3], [112, 0.9], [126, 0.8], [140, 0.8], [192, 1.15], [197, 0.76], [219, 1.0]]}]}, "measured": ["Measured: heat capacity 74.37 J/(mol K) (298.15 K, calorimetry).", "Measured: heat capacity 74.37 J/(mol K), or 24.79 J/(K·mol of atoms) (298.15 K, calorimetry).", "Measured: volume 24.47 Å³/atom (diffraction)."], "structure": {"cell": {"a": 6.256, "b": 3.823, "c": 6.493, "beta": 90.73}, "sites": [["V", "2a", 0, 0, 0], ["Te", "4i", 0.3335, 0, 0.7443]], "relaxed_in": "r²SCAN+rVV10", "starting_structure": "a calculated one from the Materials Project"}, "ground_state": {"method": "r²SCAN+rVV10", "program": "dft", "energy_above_hull_meV_per_atom": 99, "magnetic_order": "ferromagnetic", "kind_of_order_is_decided_in_this_method": false}, "notes_on_the_results": {"notes": ["As a check, a set that samples the zone more coarsely (the 8 distinct wavevectors of a superlattice 11.0 Å across, in supercells of up to 18 atoms) gives a mean coefficient of 16.0 × 10⁻⁶/K and a mean Grüneisen parameter of 0.97, both at 300 K. In one direction the two sets' coefficients differ by up to 1.9 × 10⁻⁶/K.", "By 400 K its length in one direction has changed by over 1.7%, beyond which this first-order theory isn't trusted. At face value, and if the crystal stays solid, its mean coefficients in 10⁻⁶/K are 15.8 at 400 K, 16.0 at 500 K, 16.1 at 700 K, 16.3 at 1000 K, 16.5 at 1300 K and an average of 16.1 from 300 to 1000 K, none of which is counted as a result.", "The full quasi-harmonic approximation, which lets the crystal soften as it swells, runs away by 300 K. So the first-order values are less sure than usual, above all along an axis. Here the full approximation takes each frequency as a straight line in the strain. In our test on seven cubic crystals, a fifth to a third of its rise over the first-order value came from that simplification.", "In the coarser set of wavevectors, the Grüneisen parameters of the groups of modes differ by up to 0.09, and their mean frequencies by up to 1%.", "Modes with a negative Grüneisen parameter cancel 11% of what the rest adds to the mean coefficient. In the coarser set that share is 7%.", "In so low a symmetry the expansion's principal directions needn't be the cell's axes. That of the lowest coefficient lies at 90° to a, 0° to b and 90° to c, and that of the highest at 0° to a, 90° to b and 89° to c. At the rate that holds at 300 K, β changes by +0.08° for each 1000 K.", "In DFT the crystal has no imaginary mode at the wavevectors that were calculated for these numbers, at the volume that it has at rest. The electrons are smeared by 0.25 eV, which can hide an instability that comes from states near the Fermi level. The crystal is stable throughout the zone in the learned potential PET-OMat, on a structure that the potential relaxed and DFT didn't.", "A separate calculation of its harmonic spectrum, by frozen waves, found no imaginary mode at its own wavevectors.", "The remaining notes are on the crystal's structure and ground state.", "The crystal's relaxation began in space group P-3m1 with 3 atoms in the primitive cell, and didn't keep that symmetry.", "The crystal lies 99 meV per atom above another structure of this formula, one built by analogy with a form of MnTe₂, in space group Pa-3.", "The magnetic order is undecided, since the lowest states are too close to rank with confidence."]}, "run_times": {"this_property": ["The learned potential PET-OMat, relaxation, and quasi-harmonic phonons in supercells (3-atom unit cell): 65 s on 4 vCPUs (Intel Xeon).", "r²SCAN+rVV10 single point, 748 runs (spin-polarised): from 12 s (6 atoms, 180 k-points) to 75 s (18 atoms, 60 k-points) on 16 vCPUs, summing to 6.3 h.", "r²SCAN+rVV10 single point, 64 runs (3 atoms, 360 k-points, spin-polarised): 25 to 33 s each on 4 vCPUs (AMD EPYC), summing to 31 min.", "Together these used 103 vCPU-hours."]}}